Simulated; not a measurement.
{"formula": "V3O4F2", "space_group": "Pc", "property": "effective masses", "method": {"name": "r²SCAN+U without spin–orbit coupling or phonons, as the bare bands' conductivity masses, averaged over each edge's carriers at 300 K", "program": "The DFT code and BoltzTraP2 26.3.1"}, "notes": ["A carrier's mass is the harmonic mean over directions.", "The distance to the next band is the least at one k-point, among the states within 0.1 eV of the edge.", "A density-of-states mass is that of one band with both spins which would hold as many carriers.", "The moments are held in their order, which a real crystal may have lost at 300 K. Another order, even of nearly the same energy, can halve or double a heavy mass.", "These masses can depend strongly on the U, and with the same U two codes differed by a quarter in one of our tests. Real carriers in such a crystal may hop as small polarons, which are left out.", "Coordinates of k are in the reciprocal axes of the conventional cell.", "The remaining notes are on the crystal's structure and ground state.", "In our tests on oxides, the gap in r²SCAN with a U missed measured ones by 0.5 eV on average, and was about as often too wide as too narrow.", "r²SCAN+U can choose the wrong magnetic order, or give one to a crystal that really has none."], "caution": "Some of these results are doubtful; see the notes after them.", "structure": {"cell": {"a": 4.561, "b": 4.582, "c": 10.239, "beta": 116.73}, "sites": [["V", "2a", 0, 0.2237, 0], ["V", "2a", 0.2332, 0.2706, 0.3145], ["V", "2a", 0.6183, 0.2533, 0.6597], ["O", "2a", 0.2418, 0.0589, 0.4894], ["O", "2a", 0.2997, 0.448, 0.1511], ["O", "2a", 0.9097, 0.0648, 0.1555], ["O", "2a", 0.9726, 0.4316, 0.8285], ["F", "2a", 0.5792, 0.0426, 0.8296], ["F", "2a", 0.6408, 0.4563, 0.484]], "relaxed_in": "r²SCAN+U (U = 1 eV on V)", "starting_structure": "a calculated one from the Materials Project"}, "values": {"electron_mass_mₑ": 2.6, "electron_masses_by_direction_mₑ": {"at 11° from the normal to the bc plane": 1.7, "along b": 2.5, "at 11° from c": 5.9}, "electron_density_of_states_mass_mₑ": 1.8, "effective_density_of_conduction_states_at_300_K_per_cm3": 6e+19, "conduction_bottom_at": "zone-boundary point k = (0.5, 0, −1)", "distance_to_the_next_conduction_band_of_its_spin_eV": 0.1, "distance_to_the_conduction_bottom_of_the_other_spin_eV": 1.28, "hole_mass_mₑ": 6.1, "hole_masses_by_direction_mₑ": {"at 5° from c": 4.1, "along b": 6.3, "at 5° from the normal to the bc plane": 11}, "hole_density_of_states_mass_mₑ": 7.9, "effective_density_of_valence_states_at_300_K_per_cm3": 5.5e+20, "valence_top_at": "near k = (0.31, 0.25, −0.03)", "distance_to_the_next_valence_band_of_its_spin_eV": 0.0, "distance_to_the_valence_top_of_the_other_spin_eV": 2.17}, "ground_state": {"method": "r²SCAN+U", "program": "dft", "energy_above_hull_meV_per_atom": 7, "magnetic_order": "ferromagnetic"}, "notes_on_the_results": {"notes": ["HSE06 puts the valence top near k = (0.2, 0.2, 0.1), so the holes' masses may differ from these.", "The gap of these bands, 0.45 eV, is well under HSE06's, 1.75, but HSE06 can overstate the gaps of such compounds, so either may be the nearer.", "The real crystal may be a metal, without these band edges.", "The remaining notes are on the crystal's structure and ground state.", "The crystal's structure is within 0.1 Å of space group P2_1/c.", "Another structure of this formula, one from the Materials Project in space group Pmn2_1, lies 5 meV per atom below the crystal.", "The gap depends on the magnetic order: on the k-points of the final runs in r²SCAN+U, an order with opposed spins at +10.7 meV per V has a gap about 0.4 eV wider than the given order's."], "on_the_method": {"known_error": "We have no test on magnets or on bands as narrow as its holes', whose masses depend strongly on the functional and the U, and whose real carriers often hop as small polarons."}}, "run_times": {"this_property": ["r²SCAN+U single point with band energies, 6 runs (18 atoms, 192 k-points, spin-polarised): from 16 s (bands at 1 k-point) to 76 s (bands at 320 k-points) on 16 vCPUs (AMD EPYC), summing to 5.0 min.", "BoltzTraP2, band interpolation and Boltzmann transport (18 atoms, 9 bands, 588 irreducible k-points): 9 s on 4 vCPUs (AMD EPYC).", "Together these used 81 vCPU-minutes."]}}